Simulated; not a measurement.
{"formula": "InS", "space_group": "R-3m", "property": "large polarons", "method": {"name": "r²SCAN+rVV10, by Fröhlich's model and Feynman's solution of it, from the band masses, the Born charges and the vibrations at Γ, with the response to a field in r²SCAN", "program": "dft", "known_error": "In our tests on six simple semiconductors and halides, the electrons' coupling lay within 20% of the value that follows from measurements in five (listed by Devreese, arXiv:cond-mat/0004497) and was half of it in CuCl (whose measured phonon we took from memory), and holes, edges of d or f bands and compounds of Pb, Bi or Po weren't tested."}, "notes": ["Spin–orbit coupling is left out. Where an edge is made of the levels of In, other than s levels, it can change that carrier's mass severalfold, and the other values change with the mass.", "Masses are in electron masses, at the polar phonons' energy from each band edge, and α is the Fröhlich coupling. The model leaves out short-range forces, which can trap a carrier whatever its α.", "Here k is in the reciprocal vectors of the cell that is given.", "The remaining notes are on the crystal's structure and ground state.", "The gap in r²SCAN+rVV10 is typically 20 to 30% too narrow, by our tests."], "caution": "Some of these results are doubtful; see the notes after them.", "structure": {"cell": {"a": 3.875, "c": 24.407}, "sites": [["In", "6c", 0, 0, 0.0572], ["S", "6c", 0, 0, 0.2284]], "relaxed_in": "r²SCAN+rVV10", "starting_structure": "a guess, made by putting other elements into another crystal's structure, and relaxing or resizing it with learned potentials"}, "values": {"electron_frohlich_coupling": 0.37, "electron_polaron_binding_meV": 14, "electron_polaron_mass_m_e": 0.19, "hole_frohlich_coupling": 0.733, "hole_polaron_binding_meV": 28, "hole_polaron_mass_m_e": 0.47, "mean_longitudinal_polar_phonon_meV": 38}, "ground_state": {"method": "r²SCAN+rVV10", "program": "dft", "energy_above_hull_meV_per_atom": 18, "magnetic_order": "none"}, "notes_on_the_results": {"notes": ["ε∞ is 6.17 and ε₀ is 8.73, and 1/ε∞ − 1/ε₀, as a mean over directions, is 0.0463. The longitudinal polar modes that screen most lie at about 38 meV.", "Electrons, at the zone-boundary point k = (0, 0, 1.5): the conductivity mass is 0.18, and α uses ⟨√m⟩² = 0.18. Summed over the polar modes, α is 0.37, and with a mean phonon of 38 meV the length √(ħ/2mω) is 23.9 Å. The polaron is bound by 14.1 meV, and its mass is 0.19.", "Holes, at the zone-boundary point k = (0, 0, 1.5): the conductivity mass is 0.38, and α uses ⟨√m⟩² = 0.61. Summed over the polar modes, α is 0.73, and with a mean phonon of 38 meV the length √(ħ/2mω) is 12.7 Å. The polaron is bound by 28.5 meV, and its mass is 0.47. With the band's anisotropy, the coupling adds to the polaron's mass, to first order, as α = 1.13 would in a round band. By direction and band, the masses run from about 0.12 to 2.1 or more, so one mass stands for them only roughly.", "Each band within 0.12 eV of an edge is calculated out to 0.4 Å⁻¹ from it, and interpolated smoothly between the calculated directions. The conductivity mass is from the carriers' mean squared speed in those bands, by Boltzmann's weights. Their kT is set to two fifths of the phonons' energy, so that a parabolic band's current would be carried at that energy.", "For the coupling and the range of masses, a band is taken as a parabola in each direction, which understates α and the polaron's mass where it flattens further out. Where it doesn't reach the phonons' energy, the parabola is fitted where it comes nearest to that, and is rough. In the coupling, a split-off band counts by its Boltzmann factor at 300 K, or is left out if it's over 0.04 eV away and flat in some direction. A polaron's mass is the conductivity mass times the factor that Feynman's whole solution gives for the ellipsoid that best fits its band.", "With so narrow a calculated gap, ε∞ and a light band's mass can be far off, and the polarons' values with them.", "The remaining notes are on the crystal's structure and ground state.", "The crystal lies 18 meV per atom above another structure of this formula, a measured one (COD 1540925) in space group Pnnm."]}, "run_times": {"this_property": ["r²SCAN+rVV10 finite-difference Γ-point phonons with their ground state (4 atoms, 256 k-points): 11 s on 16 vCPUs (AMD EPYC).", "r²SCAN DFPT permittivity and Born charges with their ground state (4 atoms, 256 k-points, 1,372-point k-mesh for the density and further k-points of its own for the field's response): 85 s on 4 vCPUs (AMD EPYC).", "r²SCAN+rVV10 single point with band energies (4 atoms, 100 k-points, bands at 56 k-points): 6 s on 4 vCPUs (AMD EPYC).", "Together these used 9.0 vCPU-minutes."]}}